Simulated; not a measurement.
{"formula": "Ta3W4", "space_group": "I4/mmm", "property": "optical response and colour of a metal", "method": {"name": "r²SCAN", "program": "dft", "known_error": "In our tests on 21 metals, its reflectance near 633 nm missed the measured one by 4 percentage points in the median, but by 19 to 28 in copper, TiN and AuAl₂, and in an earlier test by 38 in VN."}, "notes": ["The spectrum is that of independent particles, without local fields or spin–orbit coupling. The free electrons' damping isn't calculated, but taken as 0.1 eV. The transitions between bands are smeared by 0.1 eV, and their lifetimes, which would smooth peaks and dips, are left out.", "A reflectance is a flat surface's at normal incidence, and the colour is that of its mirror reflection in daylight. They and ε are means over polarisations. The film is free-standing and has that mean ε, and the sunlight is AM1.5G. The sphere is far smaller than the wavelength, and a value for a range is a mean over photon energy.", "The lowest plasmon is taken as the first energy at which ε₁ rises through zero with an ε₂ under 2, or under 5 if that zero is sharp."], "structure": {"cell": {"a": 3.203, "c": 22.752}, "sites": [["Ta", "2a", 0, 0, 0], ["Ta", "4e", 0, 0, 0.2879], ["W", "4e", 0, 0, 0.1399], ["W", "4e", 0, 0, 0.4277]], "relaxed_in": "r²SCAN", "starting_structure": "a calculated one from the Alexandria database"}, "values": {"unscreened_plasma_energy_of_free_electrons_eV": 6.83, "least_unscreened_plasma_energy_over_polarisations_eV": 6.15, "polarisation_of_plasmon_and_onset": "across c", "lowest_plasmon_eV": null, "interband_onset_eV": null, "reflectance_percent": {"450 nm": 51, "550 nm": 54, "633 nm": 56, "650 nm": 57}, "permittivity_at_633_nm": {"ε1": -1.1, "ε2": 22}, "interband_ε2": {"0.5 eV": 20, "0.75 eV": 27, "1 eV": 38, "1.25 eV": 29, "1.5 eV": 26, "2 eV": 21, "3 eV": 19, "5 eV": 18}, "plasmonic_quality_−ε1/ε2_at_633_nm": 0.05, "colour_CIELAB": {"L*": 78, "a*": 1, "b*": 3, "C*": 3}, "sunlight_absorbed_by_an_opaque_piece_percent": 37, "daylight_through_a_10_nm_film_percent": 21, "width_of_hyperbolic_range_eV": 0.0, "absorption_of_a_small_sphere_in_water_um2_per_um3": {"400 to 700 nm": 12, "700 to 1350 nm": 4.6}, "mean_interband_ε2_from_800_to_2500_nm": 29}, "ground_state": {"method": "r²SCAN", "program": "dft", "energy_above_hull_meV_per_atom": 17, "magnetic_order": "none"}, "notes_on_the_results": {"notes": ["The free electrons' plasma energy is 6.83 eV (7.1 across c and 6.2 along c). The plasmon is given for light polarised across c, where the crystal conducts best. That polarisation's ε₁ first rises through zero at 2.23 eV, but with an ε₂ of 20 that is too damped to count as a plasmon. That polarisation has no plasmon up to 24 eV.", "Up to 8 eV, the mean ε₂ of the transitions between bands has local peaks of 39 at 1.0 eV and 21 at 5.4 eV. For light polarised across c, the ε₂ of the transitions between bands is already over 1 at 0.3 eV, the lowest energy that is looked at, so no onset is given.", "At 633 nm, by axis, ε is −1.8 + 21i across c and 0.32 + 24i along c.", "The absorption of a small sphere of it in water has no strong, clear peak between 0.5 and 5 eV, but rises to 26 μm² per μm³ by 5 eV. The sphere's plasmon needs ε₁ near −3.5 and a small ε₂.", "From 1.87 eV to 2.22 eV, ε₁ is negative for one polarisation and positive for another, and that is the widest of several such stretches. But to count as hyperbolic it has to be larger in size than ε₂ in both, and no such range is 0.05 eV wide. Within that stretch it comes nearest at 2.06 eV, where ε is −0.59 + 21i across c and 0.58 + 24i along c."]}, "run_times": {"this_property": ["r²SCAN single point with independent-particle optics (7 atoms, 512 k-points, 256-point k-mesh for the optics, 120 bands, k·p interpolation between the k-points): 1.8 min on 4 vCPUs (AMD EPYC)."]}}